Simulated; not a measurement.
{"formula": "Bi14Te13S8", "space_group": "R-3", "property": "lattice thermal conductivity", "of": {"temperature_K": 300}, "method": {"name": "the phonons' Boltzmann equation with three-phonon, four-phonon and isotope scattering, and wave-like tunnelling between branches, on forces from r²SCAN+rVV10", "program": "The DFT code, phono3py 4.13 and FourPhonon 1.3, with our own scripts for the force constants", "known_error": "In our test of r²SCAN+rVV10 near 300 K on 14 crystals of layers or chains, and none of molecules, it was typically a factor of 1.4 from the measured value, and mostly too high."}, "notes": ["The crystal is taken as perfectly ordered, and any mixing of its elements on one kind of site, as in a solid solution, would usually lower the conductivity, and greatly if their masses differ widely.", "The conductivity is a mean over directions, for the perfect lattice as it is at 0 K, whether or not that survives to this temperature.", "The force constants were fitted to the forces in 48 randomly displaced supercells, with Born charges found by perturbation theory with r²SCAN.", "Across weak bonds the value is the least sure: in three layered crystals, other random supercells moved it by 11 to 24%, and the ratio of the best direction to the worst by up to 37%.", "The strongest bonds set the cubic forces' share, which says little of a loosely held atom.", "The carriers' medians are weighted by the heat that each mode carries, and that of the free path needn't be the product of the other two. These medians follow whichever modes still carry the heat, so more scattering can raise them.", "The carriers' speed along a direction is only its part that way, and the figures that name no direction are of the mean.", "Branches are counted from the lowest at each wavevector.", "The phonons' mesh has 225 wavevectors, and a listed mode's share of the heat is that of all its equivalent wavevectors together. The modes nearest Γ also stand for the longer waves that the mesh misses, so their shares, and those of the lowest frequencies, depend on the mesh.", "Tunnelling between branches is in the conductivity, and is left out of the shares of the heat and of the medians.", "An element's sites are numbered in the order in which the structure lists them.", "Wavevectors q are in the reciprocal axes of the conventional cell.", "The vibrations are calculated without spin–orbit coupling, which can shift them with such heavy atoms.", "The remaining notes are on the crystal's structure and ground state.", "The ground state's band edges weren't searched for again with spin–orbit coupling, so its gap with that may be too wide. The ground state's two gaps alone don't show whether spin–orbit coupling has inverted the bands.", "Without spin–orbit coupling, the gap in r²SCAN+rVV10 of a compound of Pb, Bi or Po can be far wider than the real one, as it is in PbTe and Bi₂Te₃.", "With spin–orbit coupling a gap in r²SCAN+rVV10 is usually too narrow, unless the bands are inverted, so it needn't be nearer the real one than the gap without."], "caution": "Some of these results are doubtful; see the notes after them.", "values": {"conductivity_W_per_m_K": 1.2, "conductivity_by_axis_W_per_m_K": {"a": 1.5, "b": 1.5, "c": 0.46}, "isotopically_pure_conductivity_W_per_m_K": 1.2, "conductivity_in_100_nm_grains_W_per_m_K": 0.77, "conductivity_by_axis_within_one_100_nm_grain_W_per_m_K": {"a": 1.0, "b": 1.0, "c": 0.26}, "frequency_below_which_heat_is_carried_in_100_nm_grains_cm-1": {"50%": 22, "90%": 51}, "percent_of_heat_by_the_lowest_three_branches_in_100_nm_grains": 77, "lattice_thermal_diffusivity_mm2_per_s": 0.92, "isochoric_heat_capacity_MJ_per_m3_K": 1.27, "heat_carriers": {"median_free_path_nm": 67, "median_speed_km_per_s": 1.5, "median_lifetime_ps": 37, "percent_of_heat_capacity_that_carries_half_the_heat": 0.37}, "heat_carriers_along_the_best_direction": {"median_speed_km_per_s": 1.4, "median_lifetime_ps": 34, "percent_of_heat_capacity_that_carries_half_the_heat": 0.25}, "heat_carriers_along_the_worst_direction": {"median_speed_km_per_s": 1.0, "median_lifetime_ps": 79, "percent_of_heat_capacity_that_carries_half_the_heat": 0.06}, "frequency_below_which_heat_is_carried_cm-1": {"50%": 21, "90%": 35}, "percent_of_heat_by_frequency_cm-1": {"0 to 10": 15, "10 to 20": 32, "20 to 30": 39, "30 to 40": 7, "40 to 50": 2, "50 to 60": 2, "over 60": 5}, "percent_of_heat_by_branch": {"1": 33, "2": 23, "3": 31, "4": 2, "5": 2, "6": 1, "7 to 105": 9}, "modes_that_carry_the_most_heat": [{"branch": 3, "at": "q = (1/5, 0, 0)", "equivalent_wavevectors": 6, "frequency_cm-1": 21, "speed_km_per_s": 2.9, "lifetime_ps": 38, "percent_of_heat": 7.3}, {"branch": 3, "at": "q = (1/5, 0, 1/3)", "equivalent_wavevectors": 6, "frequency_cm-1": 21, "speed_km_per_s": 2.8, "lifetime_ps": 39, "percent_of_heat": 5.4}, {"branch": 1, "at": "q = (1/5, 0, 0)", "equivalent_wavevectors": 6, "frequency_cm-1": 9, "speed_km_per_s": 1.5, "lifetime_ps": 110, "percent_of_heat": 5.4}, {"branch": 3, "at": "q = (0, 1/5, 1/3)", "equivalent_wavevectors": 6, "frequency_cm-1": 23, "speed_km_per_s": 2.7, "lifetime_ps": 29, "percent_of_heat": 4.0}, {"branch": 2, "at": "q = (0, 1/5, 1/3)", "equivalent_wavevectors": 6, "frequency_cm-1": 13, "speed_km_per_s": 1.9, "lifetime_ps": 55, "percent_of_heat": 3.9}, {"branch": 3, "at": "q = (0, 0, 1/3)", "equivalent_wavevectors": 2, "frequency_cm-1": 7, "speed_km_per_s": 2.0, "lifetime_ps": 290, "percent_of_heat": 3.8}, {"branch": 1, "at": "q = (1/5, 0, 1/3)", "equivalent_wavevectors": 6, "frequency_cm-1": 11, "speed_km_per_s": 1.6, "lifetime_ps": 78, "percent_of_heat": 3.5}, {"branch": 2, "at": "q = (1/5, 0, 0)", "equivalent_wavevectors": 6, "frequency_cm-1": 14, "speed_km_per_s": 1.9, "lifetime_ps": 40, "percent_of_heat": 3.4}], "heat_capacity_weighted_anharmonic_linewidth_percent_of_frequency": 4.0, "cubic_forces_at_classical_thermal_displacements_percent_of_harmonic": 19, "four_phonon_percent_of_heat_carrying_phonons_scattering": 7, "tunnelling_percent_of_conductivity": 19}, "structure": {"cell": {"a": 11.206, "c": 30.682}, "sites": [["Bi", "6c", 0, 0, 0.3923], ["Bi", "18f", 0.0432, 0.2295, 0.2772], ["Bi", "18f", 0.052, 0.2475, 0.0613], ["Te", "3a", 0, 0, 0], ["Te", "18f", 0.0518, 0.2408, 0.8833], ["Te", "18f", 0.0618, 0.2426, 0.4509], ["S", "6c", 0, 0, 0.2323], ["S", "18f", 0.0419, 0.237, 0.666]], "relaxed_in": "r²SCAN+rVV10", "starting_structure": "a calculated one from the Materials Project"}, "ground_state": {"method": "r²SCAN+rVV10", "program": "dft", "energy_above_hull_meV_per_atom": 17, "magnetic_order": "none"}, "notes_on_the_results": {"notes": ["The conductivity would be 6% higher without four-phonon scattering, and 1% lower in the relaxation-time approximation.", "Our own correction for the longest sound waves, which phono3py's mesh samples poorly, gives 14% of the conductivity.", "The grains' walls are taken to scatter every phonon. The conductivity in grains includes 0.22 W/(m K) of tunnelling, which was calculated again with the walls' scattering added to the modes' widths. The values by axis within one grain include tunnelling.", "Tunnelling isn't calculated again for the mean values without four-phonon scattering and with one isotope of each element, but is held at 0.22 W/(m K).", "By the fitted force constants, the lowest optical mode at Γ is 34 cm⁻¹, moving the atoms mostly perpendicular to c, with 76% of its kinetic energy on Bi (40% on Bi3 and 28% on Bi2) and 24% on Te (17% on Te2); and the lowest mode of the waves that double the cell, at q = (0, 0, 3/2), is 13 cm⁻¹, moving the atoms mostly perpendicular to c, with 69% of its kinetic energy on Bi (32% on Bi2 and 28% on Bi3) and 27% on Te (14% on Te2 and 11% on Te3). Under 40 cm⁻¹ the fit can be off by tens of cm⁻¹, and can hide a weak instability. A mode can be low because its atoms are heavy, so these shares needn't show which atom is held most loosely.", "The fitted force constants give no imaginary phonon.", "Its harmonic spectrum, by frozen waves, leaves it unsettled whether any mode is imaginary."]}, "run_times": {"this_property": ["Drawing of randomly displaced supercells: 2 s on 4 vCPUs (Intel Xeon).", "r²SCAN+rVV10 single point, 52 runs: from 19 s (105 atoms, 2 k-points) to 3.6 min (105 atoms, 2×2×2 k-mesh) on 16 vCPUs, summing to 66 min.", "r²SCAN DFPT permittivity and Born charges with their ground state (35 atoms, 50 k-points, further k-points of its own for the field's response): 6.7 min on 16 vCPUs (AMD EPYC).", "phono3py and FourPhonon, phonon Boltzmann transport with three-phonon scattering and randomly sampled four-phonon processes, after a fit of force constants to given forces (35 atoms, 225 three-phonon q-points): 8.0 min on 16 vCPUs (AMD EPYC).", "Together these used 21 vCPU-hours."]}}